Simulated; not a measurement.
{"film": "amorphous SiOCN with 11% H", "guest": "Y", "charge": "+1", "method": "Plane-wave PAW DFT in our DFT code, at Γ, in fixed periodic cells with one added atom of the guest. Many starts were proposed by a learned potential, and r²SCAN found every structure here, with a cutoff of 330 eV, coarse grids and a held total spin. Energies are single points at those structures, with a free spin and the program's search for lower electronic states, in r²SCAN, r²SCAN+rVV10 and PBEsol at 570 eV, and in HSE06 and DD-PBE0 at 510 eV. (The cutoffs are smooth, and the program's warnings quote their upper ends, 10% higher.) Another method may prefer another site, spin or path than r²SCAN's. DD-PBE0 is PBE0 with 1/ε∞ of exact exchange, here 0.36. A full shell with a wide gap was tested for a magnetic state only in r²SCAN. There is no spin–orbit coupling, and no thermal or zero-point term. A cell's highest filled and lowest empty Kohn–Sham levels are given where they lie at the guest, shifted for its images, which can put them outside the gap.", "cells": "The film is modelled by 5 periodic cells, with no surface, which were chosen from 12 for a low energy and a wide gap. Each was built from chosen groups, with no dangling bond, by Wooten, Winer and Weaire's bond switching on our own rough springs, at a chosen 2.25 g/cm³, so its chemistry is assumed, and a deposited film has more defects. The learned potential PET-MAD-S 1.6 then relaxed each, with or without a brief anneal, and kept whichever of 40 or more local disturbances lowered it, and r²SCAN+rVV10 relaxed it to zero stress. This record uses 3 of them.", "check_against_measurements": "This film and charge haven't been checked. In the method's main check, which it missed, singly charged ions' barriers in SiO₂ and As₂Se₃ were about a quarter too low. Six looser comparisons were from 56% too low to 31% too high, and four disputed or doubtful measurements were missed by factors of 2 to 9.", "known_errors": "Cells' barriers scatter by a median 21% of their mean. A missed chain leaves a barrier too high, and a missed site too low. Searched twice as hard from another seed, 11 barriers under 2.8 eV moved by a mean of 7% (37% at worst). Higher ones are usually too high: 11 moved by a mean of 12% (39% at worst), mostly downwards. The RPA, at r²SCAN's structures, differed from 113 full shells' barriers by a mean of 4%, and VASP's r²SCAN from 14 barriers by 1%. In cells four times as large, 9 barriers at charge +1 moved by a mean of 1.4%, and 3 other saddles weren't found again. Real films have rarer and deeper traps, and other defects, than a few small cells do.", "film_alone": {"atoms_in_a_cell": {"Si": 40, "O": 40, "N": 18, "C": 10, "H": 14}, "density_g_per_cm3": 2.35, "r²SCAN_permittivity_at_Γ_as_a_median_of_three_cells": {"static": 4.79, "optical": 2.75}, "gap_at_Γ_eV": {"r²SCAN": 4.75, "r²SCAN+rVV10": 4.66, "PBEsol": 4.15, "HSE06": 5.63, "DD-PBE0": 7.36}}, "definitions": "A cell's barrier is the highest top on the lowest chain of hops found that takes the guest from its lowest site to a site at least 10 Å away, and counts from the lowest site. The search, in r²SCAN, pulled the guest from the low sites in many directions, ran elastic bands between some of them, converged the saddles that mattered, and relaxed to both sides of each. The other methods were run only at the first site and r²SCAN's one or two highest tops, so they can miss their own highest. It's that atom's own barrier, with no field and no other defect. The charge is the whole cell's, and the barrier has no correction for its images. The film's strain energy is that of its atoms as they stand, with the guest taken away, over the untouched film. Its lasting change compares the last site with the first, each emptied and relaxed. Two of the film's atoms count as bonded up to 0.33 Å over their covalent radii's sum, unless both are Si, Ge, B or P and they share two or more N, O or C neighbours. A bond is listed as broken or made only if their distance also changes by over 0.5 Å, and a metal's contacts with metals, Si or Ge aren't listed.", "this_charge's_mean_energy_over_the_stablest_at_mid-gap_eV": {"r²SCAN": 0.0, "HSE06": 0.0}, "mean_barrier_eV": {"r²SCAN": 3.59, "r²SCAN+rVV10": 3.57, "PBEsol": 3.46, "HSE06": 3.63, "DD-PBE0": 3.61}, "methods_spread_percent_of_r²SCAN's": 5, "methods_agree_on_the_cells'_order": true, "rates": {"about": "log₁₀ of the rate a second of such a move, from each method's mean barrier, with an assumed prefactor of 10¹³ a second, no field, and the film and the charge unchanged. An error of 0.2 eV is 1.5 powers of ten at 400 °C.", "100 °C": {"r²SCAN": -35.5, "r²SCAN+rVV10": -35.2, "PBEsol": -33.7, "HSE06": -36.0, "DD-PBE0": -35.8, "r²SCAN's_slowest_and_fastest_cells": [-45.3, -20.5]}, "400 °C": {"r²SCAN": -13.9, "r²SCAN+rVV10": -13.7, "PBEsol": -12.9, "HSE06": -14.2, "DD-PBE0": -14.0, "r²SCAN's_slowest_and_fastest_cells": [-19.3, -5.5]}}, "by_cell": {"cell 1": {"search": "12 paths that a learned potential proposed, 918 pulls (91 of them drawing together atoms of the film that had lost a bond) and 18 bands met 278 sites and 88 converged saddles, in 31,948 force calls, of which the last 7,361 gained little or nothing. It had gone on from a lower site that was found after it first ended.", "barrier_eV": {"r²SCAN": 3.98, "r²SCAN+rVV10": 3.91, "PBEsol": 3.52, "HSE06": 4.0, "DD-PBE0": 3.98}, "r²SCAN": {"lowest_site": {"film's_bonds_changed": {"broken": {"Si–N": 1, "N–H": 1}, "made": {"Si–H": 1}}, "neighbours_Å": "N 2.19, N 2.25, O 2.38, O 2.66, O 3.05, O 3.08", "guest's_Bader_charge_e": 2.24, "cell's_moment_μB": 0, "lowest_empty_level": {"over_the_film's_valence_edge_eV": 3.67, "share_on_the_guest": 0.66}, "film's_strain_energy_eV": 6.08, "atoms_within_3.6_Å_of_the_guest_xyz": "N 0.40 -2.14 -0.21; N -0.19 0.43 -2.20; O -2.37 -0.02 0.23; O 1.62 -1.07 1.82; Si 1.85 -2.30 0.67; O 2.34 -0.24 -1.94; O -0.06 0.36 3.06; Si 1.26 0.15 -3.11; O 0.71 3.06 1.24; Si -0.35 -3.04 -1.46; O -1.69 -2.25 -2.02; Si -1.60 1.12 -2.94; Si -3.10 -0.81 1.56"}, "highest_top": {"distance_from_the_lowest_site_Å": 7.6, "film's_bonds_changed_since_then": {"broken": {"Si–H": 1, "N–H": 1}, "made": {"Si–N": 1, "N–H": 1}}, "neighbours_Å": "H 1.91, O 2.23, O 2.24, O 2.39, O 2.41, N 2.85, O 2.88", "guest's_Bader_charge_e": 2.13, "cell's_moment_μB": 0, "highest_filled_level": {"over_the_film's_valence_edge_eV": 0.21, "share_on_the_guest": 0.13}, "lowest_empty_level": {"over_the_film's_valence_edge_eV": 3.79, "share_on_the_guest": 0.53}, "film's_strain_energy_eV": 7.5, "atoms_within_3.6_Å_of_the_guest_xyz": "H 1.03 -1.40 -0.78; O -1.25 -1.23 -1.37; O 0.48 -1.55 1.55; O 1.41 1.74 0.82; O -2.19 -0.52 0.87; N 0.56 2.14 -1.80; Si 0.62 2.80 -0.20; O -0.93 2.71 0.26; O 2.91 -0.73 0.45; O 0.76 -0.33 -2.93; Si -2.56 -1.66 -0.37; Si 2.19 -1.49 1.68; Si -0.74 -0.95 -2.93; Si 1.58 1.05 -2.77; Si -0.65 -2.79 1.77; H 0.61 -3.41 -0.85; O 2.91 0.70 -1.95"}, "hops": [{"top_eV": 3.09, "neighbours_at_the_top_Å": "N 2.21, O 2.33, N 2.38, O 2.62, O 2.81, O 3.15", "next_site_eV": 1.24, "neighbours_there_Å": "N 2.18, O 2.25, O 2.25, O 2.35, N 2.38", "guest_moves_Å": 1.1, "film's_largest_move_Å": 2.3}, {"top_eV": 3.01, "neighbours_at_the_top_Å": "N 2.11, N 2.16, O 2.39, H 2.54, O 2.67, C 2.74, O 2.91", "next_site_eV": 1.83, "neighbours_there_Å": "N 2.14, N 2.20, H 2.53, O 2.56, O 2.83", "guest_moves_Å": 3.3, "film's_largest_move_Å": 1.7, "lesser_sites_passed": 1}, {"top_eV": 2.83, "neighbours_at_the_top_Å": "H 2.08, H 2.13, N 2.16, O 2.51, O 2.73", "next_site_eV": 2.44, "neighbours_there_Å": "H 1.95, N 2.24, O 2.32, O 2.51, H 2.69, O 3.01, O 3.02", "guest_moves_Å": 1.6, "film's_largest_move_Å": 3.0, "lesser_sites_passed": 3}, {"top_eV": 2.74, "neighbours_at_the_top_Å": "H 1.94, N 2.26, O 2.41, O 2.47", "next_site_eV": 2.36, "neighbours_there_Å": "H 1.94, N 2.22, O 2.41, N 2.44, O 3.04", "guest_moves_Å": 1.4, "film's_largest_move_Å": 1.8}, {"top_eV": 3.98, "neighbours_at_the_top_Å": "H 1.91, O 2.23, O 2.24, O 2.39, O 2.41, N 2.85, O 2.88", "next_site_eV": 3.32, "neighbours_there_Å": "H 1.91, O 2.24, O 2.30, O 2.35, O 2.36, O 2.40, O 3.05", "guest_moves_Å": 7.5, "film's_largest_move_Å": 5.1, "lesser_sites_passed": 3}, {"top_eV": 3.84, "neighbours_at_the_top_Å": "H 1.96, O 2.23, O 2.29, O 2.30, N 2.44, O 2.68, O 2.96, O 3.05", "next_site_eV": 1.68, "neighbours_there_Å": "N 2.22, O 2.29, O 2.37, O 2.37, O 2.87, N 3.13", "guest_moves_Å": 3.8, "film's_largest_move_Å": 1.4, "lesser_sites_passed": 1}], "film's_bonds_changed_at_the_end": {"broken": {"Si–C": 1, "Si–H": 1, "N–H": 1}, "made": {"Si–H": 1, "Si–N": 1, "N–H": 1}}, "lasting_change_in_the_film_eV": -2.55}}, "cell 2": {"search": "12 paths that a learned potential proposed, 678 pulls (122 of them drawing together atoms of the film that had lost a bond) and 24 bands met 229 sites and 69 converged saddles, in 24,307 force calls, of which the last 7,435 gained little or nothing.", "barrier_eV": {"r²SCAN": 4.32, "r²SCAN+rVV10": 4.3, "PBEsol": 4.07, "HSE06": 4.28, "DD-PBE0": 4.25}, "r²SCAN": {"lowest_site": {"film's_bonds_changed": {"broken": {"Si–O": 3}, "made": {"Si–Si": 1, "Si–O": 1}}, "neighbours_Å": "O 2.05, O 2.16, O 2.37, O 2.48, O 2.92, O 2.92", "guest's_Bader_charge_e": 2.29, "cell's_moment_μB": 0, "film's_strain_energy_eV": 8.74, "atoms_within_3.6_Å_of_the_guest_xyz": "O -1.68 -1.17 0.05; O 0.97 0.21 -1.92; O -1.00 1.57 -1.47; O -0.74 1.64 1.71; O 1.42 2.45 0.70; O -0.46 -0.98 2.71; Si 0.27 1.48 -2.59; Si 0.77 2.19 2.19; O 1.37 0.84 2.84; N 2.24 -1.44 1.89; Si 1.11 -0.74 3.11; Si -2.66 1.52 -1.66; Si -2.85 -2.10 0.64"}, "highest_top": {"distance_from_the_lowest_site_Å": 9.2, "film's_bonds_changed_since_then": {"broken": {"Si–O": 2, "Si–Si": 1}, "made": {"Si–O": 4}}, "neighbours_Å": "O 2.15, O 2.27, O 2.31, O 2.37, Si 2.51, H 2.66", "guest's_Bader_charge_e": 2.08, "cell's_moment_μB": 0, "highest_filled_level": {"over_the_film's_valence_edge_eV": 0.56, "share_on_the_guest": 0.17}, "lowest_empty_level": {"over_the_film's_valence_edge_eV": 2.99, "share_on_the_guest": 0.51}, "film's_strain_energy_eV": 7.3, "atoms_within_3.6_Å_of_the_guest_xyz": "O 1.77 0.34 1.17; O 1.62 0.90 -1.32; O -0.74 -1.79 -1.27; O -0.39 -0.35 2.31; Si -0.87 -0.35 -2.33; H -2.65 0.23 -0.06; C -2.60 -0.66 0.59; Si 1.21 -0.02 2.69; Si 2.73 1.52 0.14; Si -2.06 -0.10 2.36; Si -2.18 -2.17 -0.55; Si 1.25 2.45 -1.97; O -0.38 2.58 -2.17; O -2.51 -0.35 -2.37; O -1.99 1.52 2.44"}, "hops": [{"top_eV": 3.91, "neighbours_at_the_top_Å": "O 2.03, O 2.14, O 2.28, O 2.45, O 2.55, O 3.02", "next_site_eV": 1.73, "neighbours_there_Å": "O 2.06, O 2.19, O 2.35, O 2.41, H 2.69, C 2.70, O 2.87", "guest_moves_Å": 3.3, "film's_largest_move_Å": 2.0, "lesser_sites_passed": 4}, {"top_eV": 3.82, "neighbours_at_the_top_Å": "O 2.08, O 2.23, O 2.32, O 2.37, C 2.54, O 2.91", "next_site_eV": 1.05, "neighbours_there_Å": "O 2.03, O 2.18, O 2.44, O 2.65, O 2.96, N 3.05, O 3.12", "guest_moves_Å": 3.5, "film's_largest_move_Å": 1.1}, {"top_eV": 4.13, "neighbours_at_the_top_Å": "O 2.10, O 2.35, N 2.99, O 3.13", "next_site_eV": 1.21, "neighbours_there_Å": "H 2.04, O 2.26, C 2.37, O 2.44, H 2.48, O 2.55", "guest_moves_Å": 7.6, "film's_largest_move_Å": 3.0, "lesser_sites_passed": 7}, {"top_eV": 2.8, "neighbours_at_the_top_Å": "H 1.88, N 2.38, C 2.44, O 2.49, O 2.84", "next_site_eV": 1.76, "neighbours_there_Å": "H 1.93, C 2.38, H 2.39, N 2.56, O 2.60", "guest_moves_Å": 1.4, "film's_largest_move_Å": 5.0, "lesser_sites_passed": 2}, {"top_eV": 4.1, "neighbours_at_the_top_Å": "H 2.00, H 2.10, H 2.39, O 2.40, O 2.57, O 2.58", "next_site_eV": 2.52, "neighbours_there_Å": "N 2.30, O 2.31, O 2.51, O 2.64, O 2.72, Si 2.85", "guest_moves_Å": 3.1, "film's_largest_move_Å": 2.7, "lesser_sites_passed": 1}, {"top_eV": 4.32, "neighbours_at_the_top_Å": "O 2.15, O 2.27, O 2.31, O 2.37, Si 2.51, H 2.66", "next_site_eV": 2.69, "neighbours_there_Å": "O 2.10, O 2.26, O 2.33, Si 2.55", "guest_moves_Å": 3.3, "film's_largest_move_Å": 0.9}], "film's_bonds_changed_at_the_end": {"broken": {"Si–O": 2, "Si–Si": 1}, "made": {"Si–O": 3}}, "lasting_change_in_the_film_eV": -3.06}}, "cell 3": {"search": "3 paths that a learned potential proposed, 333 pulls (19 of them drawing together atoms of the film that had lost a bond) and 40 bands met 122 sites and 22 converged saddles, in 12,078 force calls, of which the last 7,721 gained little or nothing.", "barrier_eV": {"r²SCAN": 2.48, "r²SCAN+rVV10": 2.51, "PBEsol": 2.79, "HSE06": 2.6, "DD-PBE0": 2.6}, "r²SCAN": {"lowest_site": {"film's_bonds_changed": {"broken": {"Si–O": 1}}, "neighbours_Å": "O 2.02, O 2.24, N 2.41, O 2.46, O 2.48, N 2.64, N 2.66", "guest's_Bader_charge_e": 2.22, "cell's_moment_μB": 0, "highest_filled_level": {"over_the_film's_valence_edge_eV": 1.04, "share_on_the_guest": 0.01}, "film's_strain_energy_eV": 7.07, "atoms_within_3.6_Å_of_the_guest_xyz": "O -1.51 -1.28 -0.38; O 1.41 -1.51 -0.84; N -0.64 0.91 -2.14; O -0.68 -0.78 2.24; O 0.78 1.88 1.43; N 2.53 0.13 0.73; N -1.68 1.57 1.33; H 0.14 1.57 -2.26; Si 2.08 1.06 2.05; H 3.07 0.59 0.00; Si -1.85 0.34 2.55; Si 2.66 -1.71 0.48; N 1.45 -2.26 1.75; Si 0.72 -1.35 2.95; Si -0.51 2.87 1.61; Si -1.72 -2.85 -0.59; Si 1.07 -2.51 -2.10; Si -0.51 -0.33 -3.47; O 1.60 0.01 3.19; Si -2.13 2.02 -2.08"}, "highest_top": {"distance_from_the_lowest_site_Å": 3.5, "film's_bonds_changed_since_then": {"broken": {"N–H": 1}, "made": {"Si–O": 1}}, "neighbours_Å": "H 1.96, O 2.15, O 2.42, O 2.43, N 2.98", "guest's_Bader_charge_e": 2.24, "cell's_moment_μB": 0, "lowest_empty_level": {"over_the_film's_valence_edge_eV": 3.13, "share_on_the_guest": 0.64}, "film's_strain_energy_eV": 7.04, "atoms_within_3.6_Å_of_the_guest_xyz": "H 1.23 -0.02 -1.53; O -1.53 0.62 -1.38; O -1.01 -0.97 1.97; O -2.06 0.93 0.89; H 1.81 1.76 -1.04; N 0.23 -2.83 0.92; N 1.82 2.41 -0.24; O -0.82 2.96 -0.60; Si -2.43 -0.20 2.05; Si -2.95 1.13 -0.48; Si 0.10 -2.08 2.45; H 2.36 -1.67 -1.63; O 1.19 -1.01 2.94; H 1.14 -3.16 0.61; Si -1.72 0.78 -3.06"}, "hops": [{"top_eV": 2.38, "neighbours_at_the_top_Å": "O 2.03, H 2.18, N 2.23, O 2.42, O 2.46, N 2.58, O 2.64, N 2.78", "next_site_eV": 0.57, "neighbours_there_Å": "N 2.13, N 2.22, H 2.35, O 2.41, O 2.42, N 2.78, O 2.81, O 3.09", "guest_moves_Å": 1.5, "film's_largest_move_Å": 2.1, "lesser_sites_passed": 2}, {"top_eV": 2.48, "neighbours_at_the_top_Å": "H 1.96, O 2.15, O 2.42, O 2.43, N 2.98", "next_site_eV": 0.2, "neighbours_there_Å": "H 1.99, N 2.26, O 2.33, O 2.40, O 2.49, O 2.50", "guest_moves_Å": 3.1, "film's_largest_move_Å": 3.2, "lesser_sites_passed": 7}, {"top_eV": 1.81, "neighbours_at_the_top_Å": "H 1.92, N 2.17, H 2.46, O 2.58, O 2.74", "next_site_eV": 1.09, "neighbours_there_Å": "H 1.93, N 2.24, O 2.42, O 2.52, O 2.71", "guest_moves_Å": 2.6, "film's_largest_move_Å": 4.7}, {"top_eV": 1.95, "neighbours_at_the_top_Å": "H 1.95, N 2.20, H 2.36, O 2.56, O 2.61, H 2.65", "next_site_eV": 1.37, "neighbours_there_Å": "H 1.97, O 2.27, O 2.31, N 2.32, O 2.64", "guest_moves_Å": 3.3, "film's_largest_move_Å": 1.3}, {"top_eV": 2.44, "neighbours_at_the_top_Å": "H 1.94, O 2.23, O 2.41, N 2.79, O 2.92, O 2.98", "next_site_eV": 1.79, "neighbours_there_Å": "H 1.95, O 2.19, O 2.29, O 2.31, O 2.65", "guest_moves_Å": 2.4, "film's_largest_move_Å": 0.5}, {"top_eV": 2.46, "top_is": "a site with next to no barrier beside it", "neighbours_at_the_top_Å": "H 1.95, O 2.39, O 2.49, O 2.50, O 2.52, O 2.63, O 2.97", "next_site_eV": 2.46, "neighbours_there_Å": "H 1.95, O 2.39, O 2.49, O 2.50, O 2.52, O 2.63, O 2.97", "guest_moves_Å": 2.6, "film's_largest_move_Å": 2.9}], "film's_bonds_changed_at_the_end": {"broken": {"N–H": 1}, "made": {"Si–O": 1}}, "lasting_change_in_the_film_eV": 2.89}}}, "doubts": ["Some of these results are doubtful; see the notes after them."], "notes_on_the_results": {"doubts": ["In cell 3 the single points put the barrier far from the search's own, so an electronic state probably differs.", "In cell 3 the guest leaves the film damaged, so a lower way probably exists, which may be a collective one."]}, "run_times": ["further relaxations at one charge, in r²SCAN at the searches' cutoff, in our DFT code, 3 runs (123 atoms): 1,129 to 2,626 s each on 8 vCPUs (AMD EPYC, Intel Xeon).", "a stretch of the search for hops, in r²SCAN at the searches' cutoff, in our DFT code, 10 runs (123 atoms): 3,843 to 7,400 s each on 16 vCPUs (AMD EPYC, AMD EPYC 9755, Intel Xeon, Intel Xeon 6975P-C).", "searches for saddles and their ends with a learned potential, and not DFT, 8 runs (123 atoms): 494 to 901 s each on one shared H100.", "saddles from proposed paths, in r²SCAN at the searches' cutoff, in our DFT code, 3 runs (123 atoms): 2,508 to 6,165 s each on 8 vCPUs (AMD EPYC, Intel Xeon).", "relaxations of the film with the guest taken out, in r²SCAN at the searches' cutoff, in our DFT code, 4 runs (122 atoms): 313 to 771 s each on 4 vCPUs (AMD EPYC 9755).", "single points in r²SCAN, with the search for lower states, in our DFT code, 13 runs (122 to 123 atoms): 47 to 961 s each on 8 vCPUs (AMD EPYC 9755).", "a stretch of the search for hops, in r²SCAN at the searches' cutoff, in our DFT code, 2 runs (123 atoms): 330 to 2,013 s each on one H100.", "saddles from proposed paths, in r²SCAN at the searches' cutoff, in our DFT code (123 atoms): 128 s on one H100.", "bands that could complete a lower chain, in r²SCAN at the searches' cutoff, in our DFT code, 3 runs (123 atoms): 25 to 114 s each on one H100.", "single points in r²SCAN, then r²SCAN+rVV10, then PBEsol, with the search for lower states, in our DFT code, 9 runs (123 atoms): 129 to 498 s each on 8 vCPUs (AMD EPYC 9755).", "single points in HSE06, then DD-PBE0, with the search for lower states, in our DFT code, 9 runs (123 atoms): 28 to 55 s each on one H100."]}